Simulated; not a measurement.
{"formula": "Y6AuTe2", "space_group": "P-62m", "property": "electric field gradients and quadrupole couplings", "method": {"name": "r²SCAN+rVV10", "program": "dft", "known_error": "These runs use the DFT code's usual PAW data, as the ground state did."}, "notes": ["The gradients are for atoms at rest. Vzz is the tensor's principal value of largest size. A coupling is the size of eQVzz/h, for the isotope's tabulated quadrupole moment Q (Stone, IAEA, INDC(NDS)-0833, 2021). A site's number counts its element's sites in the structure's order.", "Spin–orbit coupling is left out, which can move the gradients at and beside Au and Te. In our tests it moved some heavy elements' by next to nothing, and Bi's in Bi₂Se₃ by over half.", "The gradients are those of the magnetic state, whose order, uneven filling of the orbitals or slight distortion can give a site a gradient or an asymmetry that the structure's symmetry forbids. Where it makes a site's atoms differ, the largest is given. An NQR line leaves out the hyperfine field of that order, which would split it."], "caution": "Some of these results are doubtful; see the notes after them.", "values": {"sites": {"Y1": {"Vzz_1e21_V_per_m2": -5.26, "asymmetry": 0.32}, "Y2": {"Vzz_1e21_V_per_m2": -6.19, "asymmetry": 0.54}, "Au": {"Vzz_1e21_V_per_m2": 28.7, "asymmetry": 0.0, "Vzz_axis": "along c", "isotope": "197Au", "quadrupole_coupling_size_MHz": 380, "highest_NQR_line_MHz": 190}, "Te": {"Vzz_1e21_V_per_m2": -8.51, "asymmetry": 0.0}}}, "structure": {"cell": {"a": 8.402, "c": 4.019}, "sites": [["Y", "3f", 0.4016, 0, 0], ["Y", "3g", 0.7499, 0, 0.5], ["Au", "1a", 0, 0, 0], ["Te", "2d", "1/3", "2/3", 0.5]], "relaxed_in": "r²SCAN+rVV10", "starting_structure": "a calculated one from the Open Quantum Materials Database"}, "ground_state": {"method": "r²SCAN+rVV10", "program": "dft", "energy_above_hull_meV_per_atom": 40, "magnetic_order": "ferromagnetic", "kind_of_order_is_decided_in_this_method": false}, "notes_on_the_results": {"notes": ["By Löwdin's projections in the DFT code, Au's d orbitals hold 9.49 electrons, and dxy + dx²−y² − (dxz + dyz)/2 − dz² is +0.05, with z along the axis of Vzz. These counts move charge from anions to cations, so they compare only between sites with like neighbours, and to about 0.03 electron. A positive imbalance makes Vzz more positive, but uneven p orbitals, which aren't counted, often outweigh it.", "The gradient at Au is less sure than the known error says. Those of linear gold(I) were 11 to 38% too small, and those of square-planar gold(III) up to 1.9 mm/s off, most of all where the measured one is near zero.", "At Y1, Y2 and Te, a coarser mesh of k-points may change the gradient by up to a quarter, or by 0.04 × 10²¹ V/m² where it is small.", "The remaining notes are on the crystal's structure and ground state.", "The crystal lies 40 meV per atom above another structure of this formula, one built by analogy with a form of Y₆AgTe₂, in space group Pnma.", "The magnetic order is undecided, since the lowest states are too close to rank with confidence. DFT often gives a metal weak moments that the real one lacks, so this one's may not be real."]}, "run_times": {"this_property": ["r²SCAN+rVV10 single point with electric field gradients (9 atoms, 2,000 k-points, spin-polarised): 2.2 min on 16 vCPUs (Intel Xeon).", "r²SCAN+rVV10 single point with electric field gradients on a coarser k-mesh as a check (9 atoms, 1,024 k-points, spin-polarised): 11 min on 4 vCPUs (Intel Xeon).", "r²SCAN+rVV10 single point (9 atoms, 432 k-points, spin-polarised): 50 s on 16 vCPUs (AMD EPYC).", "Together these used 92 vCPU-minutes."]}}